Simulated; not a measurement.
{"formula": "Zr4Cu2O", "space_group": "Fd-3m", "property": "phonon-limited electrical resistivity", "method": {"name": "An attempt at harmonic phonons and their coupling to each spin's electrons by linear response in PBEsol, without spin–orbit coupling", "program": "dft", "known_error": "It leaves out magnons and disorder of the spins, and in our tests it gave 0.24 to 0.79 times the measured resistivities of seven magnets that are ordered at 300 K, and Fe's current a polarisation of 21%, against 77% measured in a film (arXiv:2412.20531)."}, "notes": ["It's in PBEsol since we don't run r²SCAN's linear response on magnets."], "caution": "Some of these results are doubtful; see the notes after them.", "structure": {"origin_choice": 2, "cell": {"a": 12.271}, "sites": [["Zr", "16c", 0, 0, 0], ["Zr", "48f", 0.4424, 0.125, 0.125], ["Cu", "32e", 0.2083, 0.2083, 0.2083], ["O", "16d", 0.5, 0.5, 0.5]], "relaxed_in": "r²SCAN", "starting_structure": "a guess, made by putting other elements into another crystal's structure, and relaxing or resizing it with learned potentials"}, "values": {"resistivity_300K_microohm_cm": null}, "ground_state": {"method": "r²SCAN", "program": "dft", "energy_above_hull_meV_per_atom": 0, "magnetic_order": "ferromagnetic", "kind_of_order_is_decided_in_this_method": false}, "notes_on_the_results": {"notes": ["No value is given. PBEsol loses or turns 48% of its moments, so the response would be of another state than the ground state's. Either state may be the real one.", "Its moments change by 100% with the smearing and k-points of the linear response, so they are too fragile for it.", "The run wasn't on the structure given, but on the one to which it relaxes again in PBEsol.", "The remaining notes are on the crystal's structure and ground state.", "The magnetic order is undecided, since a rougher run with opposed spins, which are slight within the atomic spheres, ended near or below parallel spins and wasn't followed up. DFT often gives a metal weak moments that the real one lacks, so this one's may not be real."]}, "run_times": {"this_property": ["PBEsol single point (28 atoms, 3×3×3 k-mesh, spin-polarised): 14 s on 4 vCPUs (AMD EPYC).", "PBEsol single point (28 atoms, 6×6×6 k-mesh, spin-polarised): 15 s on 16 vCPUs (AMD EPYC).", "PBEsol relaxation (28 atoms, 5×5×5 k-mesh, spin-polarised, 5 steps): 12 s on 16 vCPUs (AMD EPYC).", "PBEsol DFPT electron–phonon coupling with its ground state and Boltzmann resistivity, out of memory (28 atoms, 108 k-points, 4-point q-mesh, spin-polarised): 4.1 h on 60 vCPUs (Intel Xeon).", "Together these used 245 vCPU-hours."]}}